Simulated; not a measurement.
{"formula": "Au2PbP2", "space_group": "Cmcm", "property": "Bader charges", "method": {"name": "r²SCAN, with Bader's analysis of the density", "program": "our DFT code", "known_error": "In our tests on over 100 crystals, our DFT code's and VASP's mean charges of an element differed by 0.01 e in the median, and by about 0.3 e at most, in perchlorates, where our DFT code's match a calculation with all the electrons."}, "notes": ["A Bader charge is not an oxidation state: in a salt it's usually smaller, and in an alloy it also counts how the atoms share the space.", "Our own script averages the atoms' charges, and gives any maximum of the density on a bond between two like atoms of a non-metal or metalloid to those atoms.", "Electrons between the atoms, as in an electride, count as an atom's unless the density has a maximum there.", "The values leave out spin–orbit coupling."], "values": {"mean_charges_e": {"Au": -0.3, "Pb": 0.5, "P": 0.05}, "mean_basin_volumes_Å3": {"Au": 23.8, "Pb": 25.6, "P": 16.3}}, "structure": {"cell": {"a": 3.281, "b": 11.45, "c": 11.264}, "sites": [["Au", "4a", 0, 0, 0], ["Au", "4c", 0, 0.2232, 0.25], ["Pb", "4c", 0, 0.4758, 0.25], ["P", "8f", 0, 0.2014, 0.0436]], "relaxed_in": "r²SCAN", "starting_structure": "a measured one from the Crystallography Open Database"}, "ground_state": {"method": "r²SCAN", "program": "our DFT code", "energy_above_hull_meV_per_atom": 0, "magnetic_order": "none"}, "run_times": {"this_property": ["Our DFT code, r²SCAN single point with Bader charges (10 atoms, 450 k-points): 37 s on 4 vCPUs (AMD EPYC)."]}}